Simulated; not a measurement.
{"formula": "WSe6ICl6", "space_group": "P-1", "property": "band gap", "method": {"name": "HSE06, without phonons or spin–orbit coupling", "program": "dft", "known_error": "In our one test on a magnet of a 4d or 5d metal HSE06's gap was about 2 eV wider than the measured one, and in 44 magnetic insulators of 3d metals it missed by 0.7 eV on average."}, "notes": ["Those differ slightly, which adds to the error of any difference between the runs, and can by itself fail a check.", "The least direct gap is taken within one spin.", "Spin–orbit coupling, which is left out, may narrow this gap.", "In our tests on 207 iodides, it took 0.2 eV off the gap in the median, and up to 0.5.", "An atomic sphere holds only a third to three quarters of a 4d or 5d ion's spin.", "Coordinates of k are in the reciprocal axes of the conventional cell.", "The remaining notes are on the crystal's structure and ground state.", "The magnetic orders were compared without spin–orbit coupling, which is strong on W, and can change which is lowest.", "r²SCAN+U+rVV10 can choose the wrong magnetic order, or give one to a crystal that really has none.", "A U can give moments to a compound with one d electron that really has none, as it does the metal SrVO₃, and VO₂, whose ions really pair."], "caution": "The crystal's structure or ground state is in some doubt; see the notes after the results.", "structure": {"cell": {"a": 6.666, "b": 7.407, "c": 8.014, "alpha": 92.51, "beta": 98.06, "gamma": 95.83}, "sites": [["W", "1a", 0, 0, 0], ["Se", "2i", 0.3533, 0.7215, 0.6235], ["Se", "2i", 0.4366, 0.4822, 0.2274], ["Se", "2i", 0.4762, 0.2449, 0.62], ["I", "1g", 0, 0.5, 0.5], ["Cl", "2i", 0.0841, 0.0131, 0.2939], ["Cl", "2i", 0.1244, 0.7181, 0.983], ["Cl", "2i", 0.3237, 0.1439, 0.9735]], "relaxed_in": "r²SCAN+U+rVV10 (U = 3 eV on W)", "starting_structure": "a calculated one from the Materials Project"}, "values": {"band_gap_eV": 1.14, "gap_type": "indirect", "valence_top_at": "zone-boundary point k = (0.5, 0, −0.5)", "conduction_bottom_at": "Γ", "least_direct_gap_eV": 1.28, "least_direct_gap_at": "Γ", "band_gap_with_spin_orbit_eV": null, "sizes_of_the_largest_moments_within_atomic_spheres_μB": {"W": 0.59}}, "ground_state": {"method": "r²SCAN+U+rVV10", "program": "dft", "energy_above_hull_meV_per_atom": 0, "band_gap_eV": 1.06, "band_gap_with_spin_orbit_eV": 1.02, "magnetic_order": "ferromagnetic", "kind_of_order_is_decided_in_this_method": false}, "notes_on_the_results": {"notes": ["Both edges belong to the majority spin.", "HSE06 with spin–orbit coupling isn't set up here for magnets. The change that the coupling makes in r²SCAN+U+rVV10 would leave a gap of 1.10 eV, but what it does to this partly filled shell there needn't hold in HSE06.", "The remaining notes are on the crystal's structure and ground state.", "The magnetic order is undecided, since the lowest states are too close to rank with confidence.", "The gap depends on the order: in r²SCAN+U+rVV10 and on the same k-points, another state, with opposed spins and no net moment, has a gap that is 0.17 eV wider.", "The gap in r²SCAN+U+rVV10 may be too narrow, but a U on Mo or W can also open a gap in a crystal that is really a metal."]}, "run_times": {"this_property": ["HSE06 single point with band energies (14 atoms, 24 k-points, bands at 8 k-points, spin-polarised): 1.7 min on 16 vCPUs (AMD EPYC).", "PBEsol+U single point, 2 runs (14 atoms, 8 k-points, spin-polarised): 12 to 21 s each on 4 vCPUs (AMD EPYC).", "PBEsol+U search for the lowest filling of the orbitals (14 atoms, 8 k-points, spin-polarised, light settings): 2.5 min on 4 vCPUs (AMD EPYC).", "HSE06 single point with band energies (14 atoms, 24 k-points, bands at 8 k-points, spin-polarised): 14 min on 16 vCPUs (AMD EPYC).", "Together these used 4.3 vCPU-hours."]}}